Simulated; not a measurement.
{"what": "The passage of one Mo atom through graphene with no defect, at 6% biaxial tension.", "series": ["Metals through graphene with no defect, at 6% biaxial tension (the metal changes)", "Mo through graphene with no defect, under biaxial tension (the strain changes)"], "method": "Plane-wave PAW DFT in our DFT code, with a smooth cutoff about 450 eV, Gaussian smearing of 0.05 eV, a dipole correction and a search for lower electronic states at each minimum and top. Structures, and every value that names no other method, are from r²SCAN+rVV10 on a shifted 2×2 k-mesh, at its own lattice constant. The values of HSE06+rVV10, rev-vdW-DF2, RPBE are single points at those structures, and not their own minima or saddles. HSE06's rVV10 has our DFT code's own fitted damping. RPBE has no dispersion. Each value under energies includes the change that r²SCAN+rVV10 gave on a shifted 4×4 k-mesh. The periodic cell is neutral, with one guest, and the sheet free-standing, with no substrate, metal film or field. Energies are static, with no zero-point or thermal terms, and with collinear spin and no spin–orbit coupling.", "search": "The learned potential PET-MAD-S 1.6 proposed the structures: it dropped the atom on up to ten spots of each face (or of one, where they're alike) and put it at 16 random places in the sheet, all within 2.3 Å of the cell's middle, and relaxed 8 ways through, of which 1 had its minima relaxed in DFT. The minima and tops given here were then relaxed in r²SCAN+rVV10, with every atom free and the cell fixed, the tops by a climbing elastic band. The atom was also dropped on any of the usual sites that those lacked in r²SCAN+rVV10 itself. The path is the lowest over all those hops, which may be joined through copies by symmetry. Hops that looked far lower than the highest weren't climbed. No path was tried on which the atom stays behind in place of one of the sheet's, so a lower route may exist. The landings and the path were chosen on the coarser k-mesh. In choosing the deepest minimum, one more within 0.15 eV of the lowest was also compared on the finer one.", "lab_check": "The barriers are unchecked, as we found no measured one for a metal's passage through a known opening. Against related measurements, mostly on supported sheets or bulk crystals, r²SCAN+rVV10 missed two of our marks. Taking a top under the free atom's energy plus 0.3 eV as passable, it gave 4 of 5 reported outcomes (3 of them inferred with DFT's help), but not the only one that was blocked, Au at bilayer silica. For K on graphene it gave a binding 46% (0.46 eV) stronger, and a height just over 7% lower, than those on graphite, against marks of 25% and 7%. It met our marks on 6 bond lengths in graphene's holes (1.2% off on average; 4 are EXAFS fits of N-doped carbon powders) and on adatoms' sites and magnetism (5 of 6 right, but not Co's site).", "known_errors": "The search can miss a lower path or minimum. A second one, with other random starts and twice the effort, moved 5 of 58 random cases' barriers by over 0.1 eV: one down by 0.4 eV (53%), and four up by 8 to 14%. Another learned potential led DFT to a barrier over 0.1 eV lower in 2 of 27 (by 4 to 5%), and to such a deeper minimum in 1 of 28 (by 7% of its binding). Cells about twice as large moved 10 barriers by 0.05 eV on average (1.5% of their mean, but 45% of the smallest), and their binding energies by up to 7%, though the cases that depend most on the k-mesh weren't among them. In 4 cases VASP, on the same structures, differed by up to 0.02 eV in the barrier (at most 8%) and up to 0.13 eV in the binding energy (29% of that one).", "definitions": "A minimum counts if the guest has pulled none of the sheet's atoms from its place, or else only where no other was found. A landing is the lowest such one that an atom dropped from that side relaxed into, which can lie within the sheet, or at which the proposed paths stopped at over 0.5 Å from the middle on that side, if the way from there has the same top. A barrier is the path's top over that landing, so it leaves out the energy to get away again afterwards. The binding energy is the free atom's and the empty sheet's, less that of the deepest minimum that counts, which needn't lie on the path. A height is over the sheet's middle plane, as that lies about the atom. The solid metal is bcc Mo.", "empty_sheet": {"cell": "C72", "unstrained_lattice_constant_A": 2.455, "faces_are_alike": true, "widest_straight_channel_radius_to_the_nuclei_A": 1.5, "buckling_A": 0.0, "cell_moment_muB": {"r²SCAN+rVV10": 0.0, "HSE06+rVV10": 0.0, "rev-vdW-DF2": 0.0, "RPBE": 0.0}, "work_function_of_the_upper_face_eV": 4.75}, "free_atom_moment_muB": {"r²SCAN+rVV10": 6.0, "HSE06+rVV10": 6.0, "rev-vdW-DF2": 6.0, "RPBE": 6.0}, "outcome": "In r²SCAN+rVV10 the cell's moment is 0 μB at the upper landing and 2 at the top, so the barrier assumes that the spin changes freely on the way.", "energies": {"barrier_from_above_eV": {"r²SCAN+rVV10": 3.33, "HSE06+rVV10": 3.39, "rev-vdW-DF2": 3.73, "RPBE": 4.25}, "binding_energy_eV": {"r²SCAN+rVV10": 0.64, "HSE06+rVV10": 0.93, "rev-vdW-DF2": 1.44, "RPBE": 0.5}, "top_over_the_free_atom_eV": {"r²SCAN+rVV10": 2.68, "HSE06+rVV10": 2.47, "rev-vdW-DF2": 2.29, "RPBE": 3.75}, "deepest_minimum_over_the_solid_metal_eV": {"r²SCAN+rVV10": 5.35}, "top_over_the_solid_metal_eV": {"r²SCAN+rVV10": 8.67}}, "agreement": {"barrier_from_above": "The 4 functionals span 0.92 eV (28% of r²SCAN+rVV10's value), and agree on the sign.", "binding_energy": "The 4 functionals span 0.94 eV (147% of r²SCAN+rVV10's value), and agree on the sign.", "top_over_the_free_atom": "The 4 functionals span 1.46 eV (54% of r²SCAN+rVV10's value), and agree on the sign."}, "rates": {"about": "log₁₀ of the passages a second of an atom at the upper landing, by Arrhenius's law with an assumed, and not calculated, attempt frequency of 10¹³ per second. It leaves out getting away on the far side, and the atom's leaving by easier ways.", "at_100_C": {"r²SCAN+rVV10": -32.0, "HSE06+rVV10": -32.8, "rev-vdW-DF2": -37.4, "RPBE": -44.4, "spread_in_decades": 12.4}, "at_400_C": {"r²SCAN+rVV10": -11.9, "HSE06+rVV10": -12.4, "rev-vdW-DF2": -14.9, "RPBE": -18.8, "spread_in_decades": 6.9}}, "landing_from_above": {"height_A": 1.59, "nearest_neighbours_A": {"C": [2.21, 2.21, 2.21, 2.21, 2.22, 2.22]}, "guest_hirshfeld_moment_muB": 0.0, "guest_bader_charge_e": 0.95, "largest_move_of_a_sheet_atom_A": 0.05, "cell_moment_muB": {"r²SCAN+rVV10": 0.0, "HSE06+rVV10": 0.0, "rev-vdW-DF2": 0.0, "RPBE": 0.0}, "work_function_of_the_upper_face_eV": 4.1}, "top_of_the_path": {"height_A": -0.04, "nearest_neighbours_A": {"C": [1.99, 1.99, 2.0, 2.01, 2.05, 2.05]}, "guest_hirshfeld_moment_muB": 1.26, "guest_bader_charge_e": 1.5, "sheet_bonds_opened": ["C–C from 1.50 to 2.53 Å", "C–C from 1.50 to 2.70 Å", "C–C from 1.50 to 2.71 Å"], "largest_move_of_a_sheet_atom_A": 0.83, "cell_moment_muB": {"r²SCAN+rVV10": 2.0, "HSE06+rVV10": 2.0, "rev-vdW-DF2": 1.96, "RPBE": 1.99}, "work_function_of_the_upper_face_eV": 4.51, "energy_of_bending_the_sheet_alone_eV": 10.39}, "path": {"about": "From above to below, in r²SCAN+rVV10, without the finer mesh. Energies count from the landing from above, and the images' include the smearing's entropy.", "steps": [{"minimum_eV": 0.0, "height_A": 1.59, "nearest_neighbours_A": {"C": [2.21, 2.21, 2.21, 2.21, 2.22, 2.22]}}, {"hop": "climbed", "top_eV": 2.05, "images_height_A": [1.59, 1.6, 1.39, 1.12, 1.09], "images_eV": [0.0, 0.48, 2.09, 1.22, 1.06], "images_cell_moment_muB": [0.0, 0.0, 0.0, 0.0, 0.0]}, {"minimum_eV": 1.06, "height_A": 1.09, "nearest_neighbours_A": {"C": [1.95, 1.95, 1.97, 1.97, 2.34, 2.34]}}, {"hop": "climbed", "top_eV": 3.31, "images_height_A": [1.09, 0.9, -0.04, -0.84, -0.97, -1.22, -1.59], "images_eV": [1.06, 2.11, 3.31, 2.25, 1.95, 1.58, 0.0], "images_cell_moment_muB": [0.0, 0.0, 2.0, 0.0, 0.0, 0.0, 0.0]}, {"minimum_eV": 0.0, "height_A": -1.59, "nearest_neighbours_A": {"C": [2.21, 2.21, 2.21, 2.21, 2.22, 2.22]}}]}, "structures": {"about": "Cartesian positions in Å, from r²SCAN+rVV10, of the guest and of 24 of the sheet's atoms about its way.", "cell": [[15.612, 0.0, 0.0], [-7.806, 13.521, 0.0], [0.0, 0.0, 14.0]], "empty": ["C 0.00 1.50 0.00", "C 1.30 0.75 0.00", "C -1.30 3.76 0.00", "C 0.00 3.00 0.00", "C 2.60 -3.00 0.00", "C 1.30 -0.75 0.00", "C 2.60 -1.50 0.00", "C 2.60 1.50 0.00", "C 3.90 0.75 0.00", "C 1.30 3.76 0.00", "C 2.60 3.00 0.00", "C 3.90 -0.75 0.00", "C -3.90 0.75 0.00", "C -2.60 -3.00 0.00", "C -1.30 -3.76 0.00", "C -3.90 -0.75 0.00", "C -2.60 -1.50 0.00", "C -2.60 1.50 0.00", "C -1.30 0.75 0.00", "C -2.60 3.00 0.00", "C 0.00 -3.00 0.00", "C 1.30 -3.76 0.00", "C -1.30 -0.75 0.00", "C 0.00 -1.50 0.00"], "landing_from_above": ["Mo 0.00 0.00 1.57", "C 0.00 1.52 -0.04", "C 1.31 0.76 -0.04", "C -1.29 3.77 0.00", "C 0.00 3.05 0.00", "C 2.62 -3.01 0.00", "C 1.31 -0.76 -0.04", "C 2.64 -1.52 0.00", "C 2.64 1.52 0.00", "C 3.91 0.77 0.00", "C 1.29 3.77 0.00", "C 2.62 3.01 0.00", "C 3.91 -0.77 0.00", "C -3.91 0.77 0.00", "C -2.62 -3.01 0.00", "C -1.29 -3.77 0.00", "C -3.91 -0.77 0.00", "C -2.64 -1.52 0.00", "C -2.64 1.52 0.00", "C -1.31 0.76 -0.04", "C -2.62 3.01 0.00", "C 0.00 -3.05 0.00", "C 1.29 -3.77 0.00", "C -1.31 -0.76 -0.04", "C 0.00 -1.52 -0.04"], "top_of_the_path": ["Mo 0.04 -0.08 -0.05", "C 0.35 1.93 0.21", "C 1.49 1.26 0.30", "C -1.30 3.85 0.08", "C 0.07 3.28 0.12", "C 2.73 -3.18 -0.16", "C 1.52 -1.29 -0.60", "C 2.80 -1.72 -0.28", "C 2.79 1.70 0.11", "C 3.97 0.79 -0.02", "C 1.39 3.95 0.08", "C 2.72 3.18 0.06", "C 3.97 -0.80 -0.10", "C -4.12 0.78 0.10", "C -2.67 -3.04 0.00", "C -1.29 -3.84 -0.09", "C -4.11 -0.77 0.08", "C -2.87 -1.56 0.15", "C -2.87 1.58 0.16", "C -1.85 0.66 0.28", "C -2.68 3.05 0.09", "C 0.09 -3.29 -0.28", "C 1.39 -3.96 -0.15", "C -1.84 -0.67 0.36", "C 0.35 -1.96 -0.60"]}, "run_times": ["relaxation with r²SCAN+rVV10 in our DFT code (2 atoms): 4 s on 8 vCPUs (AMD EPYC).", "starting structures, relaxed by the learned potential PET-MAD-S 1.6 (72 atoms): 51 s on 4 vCPUs (AMD EPYC).", "r²SCAN+rVV10 relaxations in our DFT code, with searches for lower electronic states, 7 runs (72 to 73 atoms): 77 to 957 s each on 16 vCPUs (AMD EPYC, Intel Xeon).", "a search for resting places and paths, by the learned potential PET-MAD-S 1.6 (73 atoms): 702 s on 8 vCPUs (AMD EPYC).", "r²SCAN+rVV10 climbing elastic band in our DFT code, with a search for lower electronic states at its top, 2 runs (73 atoms): 1,058 to 2,751 s each on 16 vCPUs (AMD EPYC, Intel Xeon).", "single points in our DFT code, with searches for lower electronic states, by r²SCAN+rVV10, rev-vdW-DF2, RPBE, 5 runs (1 to 73 atoms): 29 to 737 s each on 16 vCPUs (AMD EPYC, AMD EPYC 9755).", "HSE06+rVV10 single point in our DFT code, started from r²SCAN+rVV10's, with searches for lower electronic states, 4 runs (1 to 73 atoms): 16 to 57 s each on one H200.", "single points in our DFT code, with searches for lower electronic states, by r²SCAN+rVV10 (72 atoms): 343 s on 16 vCPUs (Intel Xeon).", "r²SCAN+rVV10 relaxation of the solid metal in our DFT code (1 atoms): 9 s on 8 vCPUs (AMD EPYC)."]}